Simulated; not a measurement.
{"formula": "KCuThSe2S", "space_group": "Cmcm", "property": "relaxed structure and formation energy", "method": {"name": "r²SCAN+rVV10", "program": "our DFT code"}, "notes": ["A learned potential took the relaxation's first steps, and DFT finished it. No distortion of lower symmetry was looked for, except any that an order of spins or orbitals brings, so the crystal may be unstable against one.", "The values with spin–orbit coupling rest on a further run, with no atom moved. All the others leave it out. In our tests on ThN and ThTe, the coupling raised the formation energy by 0.01 eV per atom in our DFT code, but by 0.06 and 0.03 in VASP.", "The hull is built from a list of measured and predicted phases of these elements, in the same method. Most of those were relaxed by a learned potential and then loosely by DFT, which in a few left the potential's cell as it was.", "In our tests the cohesive energies of 22 transition metals missed by 0.4 eV per atom on average, and a compound carries its elements' errors in proportion.", "In our tests the cohesive energies of Th to Cm missed by up to 1 eV per atom.", "Our list of phases has no other structure of this formula, so none was compared.", "Thorium has no stable isotope, so this crystal is radioactive.", "r²SCAN+rVV10 puts Cu's and Ag's filled d levels too high, so such a compound's gap is typically 0.6 to 1.1 eV too narrow, and can close."], "values": {"formation_energy_eV_per_atom": -1.583, "energy_above_hull_meV_per_atom": 0, "cohesive_energy_eV_per_atom": 4.9, "band_gap_eV": 1.93, "gap_is_direct": false, "least_direct_gap_eV": 1.99, "density_g_per_cm3": 5.62, "volume_Å3_per_atom": 25.85, "magnetic_order": "none", "formation_energy_with_spin_orbit_eV_per_atom": -1.582, "band_gap_with_spin_orbit_eV": 1.91, "least_direct_gap_with_spin_orbit_eV": 1.99, "dimensions_of_bonding": 3, "is_polar": false, "nearest_neighbours_Å": {"Cu–S": 2.44, "Cu–Se": 2.44, "Th–S": 2.78, "K–S": 3.23}, "neighbours": {"K": "2 S at 3.23 Å and 6 Se (4 at 3.39 and 2 at 3.63 Å)", "Cu": "2 S at 2.44 Å, 2 Se at 2.44 Å and 4 Th at 3.40 Å [CuS₂Se₂ tetrahedron, angles 107 to 117°]", "Th": "2 S at 2.78 Å, 4 Se at 2.90 Å and 4 Cu at 3.40 Å [ThS₂Se₄ octahedron]", "Se": "1 Cu at 2.44 Å, 2 Th at 2.90 Å and 3 K (2 at 3.39 and 1 at 3.63 Å)", "S": "2 Cu at 2.44 Å (117° apart), 2 Th at 2.78 Å and 2 K at 3.23 Å"}, "shortest_distances_of_other_pairs_Å": {"K–Cu": 3.76}, "lowest_mixture_of_other_formulas": [{"formula": "KCuThSe3", "space_group": "Cmcm", "share_of_atoms": 0.667, "formation_energy_eV_per_atom": -1.53, "structure_is_by_analogy": true}, {"formula": "KCuThS3", "space_group": "Cmcm", "share_of_atoms": 0.333, "formation_energy_eV_per_atom": -1.685, "structure_is_from": "the Materials Project"}], "energy_above_that_mixture_meV_per_atom": -2}, "structure": {"cell": {"a": 4.15, "b": 14.058, "c": 10.633}, "sites": [["K", "4c", 0, 0.2654, 0.25], ["Cu", "4c", 0, 0.5328, 0.25], ["Th", "4a", 0, 0, 0], ["Se", "8f", 0, 0.3641, 0.5652], ["S", "4c", 0, 0.9419, 0.25]], "relaxed_in": "r²SCAN+rVV10", "before_relaxation": {"source": "a calculated one from the Open Quantum Materials Database", "space_group": "Cmcm", "cell": {"a": 4.191, "b": 14.328, "c": 10.689}, "sites": [["K", "4c", 0, 0.2631, 0.25], ["Cu", "4c", 0, 0.528, 0.25], ["Th", "4a", 0, 0, 0], ["Se", "8f", 0, 0.3666, 0.5649], ["S", "4c", 0, 0.9416, 0.25]]}}, "notes_on_the_results": {"notes": ["Through its 2 Se and 2 S, Cu shares edges with 4 Th, and corners with 2 Cu (Cu–S–Cu 117°). Through its 4 Se and 2 S, Th shares edges with 4 Cu and 2 Th, and corners with 2 Th (Th–S–Th 146°). That count leaves out K.", "The formation energy is relative to bcc K, fcc Cu, fcc Th, trigonal Se and orthorhombic S₈.", "No moments survive from a start with parallel spins.", "The band gap is indirect, from Γ to the zone-boundary point k = (0, 1, 0). The least direct gap lies at the zone-boundary point k = (0, 1, 0). Here k is in the reciprocal axes of the conventional cell."], "on_the_method": {"known_error": "On compounds with a large volume per atom in our tests, it missed measured formation enthalpies by 0.06 eV per atom and volumes by 1.7% on average. Its competing phases and elements may have used any of our builds. Put on one zero, their energies agreed within 0.13 meV per atom in nine of ten, but about one magnetic run in fifty ended in another state."}}, "run_times": {"relaxation_and_ground_state": ["The learned potential PET-MAD, first guess at the structure, which DFT may not use (12 atoms): 12 s on 4 vCPUs (Intel Xeon).", "Our DFT code, r²SCAN+rVV10 single point, 3 runs (12 atoms): from 8 s (24 k-points) to 39 s (48 k-points, spin-polarised) on 4 vCPUs, summing to 83 s.", "Our DFT code, r²SCAN+rVV10 relaxation (12 atoms, 48 k-points, 6 steps): 9 s on 16 vCPUs (AMD EPYC).", "Our DFT code, r²SCAN+rVV10 single point with band energies (12 atoms, 48 k-points, bands at 52 k-points): 8 s on 16 vCPUs (AMD EPYC).", "Our DFT code, r²SCAN+rVV10 single point with band energies (12 atoms, 48 k-points, bands at 8 k-points): 37 s on 4 vCPUs (Intel Xeon).", "Our DFT code, r²SCAN+rVV10+SOC single point with band energies (12 atoms, 24 k-points, bands at 10 k-points): 28 s on 16 vCPUs (Intel Xeon).", "Together these used 21 vCPU-minutes."]}}